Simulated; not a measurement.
{"formula": "Tl3ThCl7", "space_group": "Cm", "property": "electric field gradients and quadrupole couplings", "method": {"name": "r²SCAN+rVV10", "program": "dft", "known_error": "In our tests on 74 crystals, 83 quadrupole couplings of various elements lay typically 10% from the measured ones, and within 25% four times in five, though small ones can be far off."}, "notes": ["The gradients are for atoms at rest. Vzz is the tensor's principal value of largest size. A coupling is the size of eQVzz/h, for the isotope's tabulated quadrupole moment Q (Stone, IAEA, INDC(NDS)-0833, 2021). A site's number counts its element's sites in the structure's order.", "Spin–orbit coupling is left out, which can move the gradients at and beside Tl and Th. In our tests it moved some heavy elements' by next to nothing, and Bi's in Bi₂Se₃ by over half.", "We haven't compared a gradient at Tl1, Tl2 and Th with measurement, so the known error doesn't cover it.", "The remaining notes are on the crystal's structure and ground state.", "Without spin–orbit coupling, the gap in r²SCAN+rVV10 of a halide of Tl or Pb is typically about 10% too narrow.", "With spin–orbit coupling a gap in r²SCAN+rVV10 is usually too narrow, so it needn't be nearer the real one than the gap without."], "caution": "Some of these results are doubtful; see the notes after them.", "values": {"sites": {"Tl1": {"Vzz_1e21_V_per_m2": 4.85, "asymmetry": 0.99}, "Tl2": {"Vzz_1e21_V_per_m2": -4.98, "asymmetry": 0.59}, "Th": {"Vzz_1e21_V_per_m2": 7.17, "asymmetry": 0.71, "isotope": "229Th", "quadrupole_coupling_size_MHz": 539, "highest_NQR_line_MHz": 150}, "Cl1": {"Vzz_1e21_V_per_m2": -4.54, "asymmetry": 0.51, "Vzz_axis": "along b", "isotope": "35Cl", "quadrupole_coupling_size_MHz": 8.97, "highest_NQR_line_MHz": 4.68}, "Cl2": {"Vzz_1e21_V_per_m2": 2.61, "asymmetry": 0.58, "Vzz_axis": "towards a neighbouring Th", "isotope": "35Cl", "quadrupole_coupling_size_MHz": 5.15, "highest_NQR_line_MHz": 2.71}, "Cl3": {"Vzz_1e21_V_per_m2": 2.03, "asymmetry": 0.72, "Vzz_axis": "towards a neighbouring Th", "isotope": "35Cl", "quadrupole_coupling_size_MHz": 4.01, "highest_NQR_line_MHz": 2.17}, "Cl4": {"Vzz_1e21_V_per_m2": -5.82, "asymmetry": 0.59, "Vzz_axis": "at 86° to its shortest bond (to Th)", "isotope": "35Cl", "quadrupole_coupling_size_MHz": 11.5, "highest_NQR_line_MHz": 6.06}, "Cl5": {"Vzz_1e21_V_per_m2": -4.14, "asymmetry": 0.63, "Vzz_axis": "at 90° to its shortest bond (to Th)", "isotope": "35Cl", "quadrupole_coupling_size_MHz": 8.18, "highest_NQR_line_MHz": 4.35}}}, "structure": {"cell": {"a": 9.033, "b": 10.615, "c": 7.394, "beta": 109.87}, "sites": [["Tl", "2a", 0, 0, 0], ["Tl", "4b", 0.0796, 0.2446, 0.4498], ["Th", "2a", 0.497, 0, 0.9186], ["Cl", "2a", 0.1729, 0, 0.7069], ["Cl", "2a", 0.3833, 0, 0.2134], ["Cl", "2a", 0.6677, 0, 0.6753], ["Cl", "4b", 0.2292, 0.3407, 0.1425], ["Cl", "4b", 0.4204, 0.2381, 0.7588]], "relaxed_in": "r²SCAN+rVV10", "starting_structure": "a calculated one from the Alexandria database"}, "ground_state": {"method": "r²SCAN+rVV10", "program": "dft", "energy_above_hull_meV_per_atom": 37, "magnetic_order": "none"}, "notes_on_the_results": {"notes": ["By Löwdin's projections, Cl1's p orbital along the axis of Vzz holds 1.84 electrons, and the two across it 1.78 each on average; Cl4's p orbital along the axis of Vzz holds 1.89 electrons, and the two across it 1.77 each on average; Cl5's p orbital along the axis of Vzz holds 1.84 electrons, and the two across it 1.78 each on average. These counts move charge from anions to cations, so they compare only between sites with like neighbours, and to about 0.03 electron. In our tests an imbalance of under 0.2 electron followed the gradient poorly.", "Where the asymmetry is near 1, Vzz's sign and axis say little.", "The remaining notes are on the crystal's structure and ground state.", "The crystal's relaxation moved far from the starting structure."]}, "run_times": {"this_property": ["r²SCAN+rVV10 single point with electric field gradients (11 atoms, 120 k-points): 18 s on 16 vCPUs (Intel Xeon).", "r²SCAN+rVV10 single point (11 atoms, 120 k-points): 24 s on 16 vCPUs (Intel Xeon).", "Together these used 11 vCPU-minutes."]}}